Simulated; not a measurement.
{"formula": "Sc6GaAs2", "space_group": "P-62m", "property": "orbital make-up of the electronic states", "method": {"name": "r²SCAN, with Löwdin's projections of the states", "program": "our DFT code", "known_error": "In our tests on 61 crystals, our DFT code and VASP agreed within 0.05 eV on a centre and 1 point on a share nine times in ten, but another choice of orbitals often changes a share by 10 to 60% of itself, and typically moves a centre by 0.1 eV, or by 0.3 for an early metal's d and 0.7 for a metal's p."}, "notes": ["Our DFT code projects the states on free atoms' orbitals, made orthogonal by Löwdin's method, and our own script averages over energy, so counts and shares are approximate.", "A shell's centre is the mean energy of the middle 80% of its filled states, over all its element's atoms, and its marks are the means around their 10% and 90% points. Its count includes its share of the bonds, so a formally empty shell has one too.", "Energies are from the Fermi level, and states are counted down to −17 eV. A shell may have gaps between its marks, so its centre is a mean and needn't be a level. Weight in a distant band can pull a mark far out, and the centre too.", "Densities of states are of both spins, and are converged to about 5%, except beside narrow peaks and in dips. Those at the Fermi level are averaged over about 0.1 eV, so beside a steep edge they take in its tail.", "The rest of the states lies in shells that aren't named, such as most elements' outer s, or in no orbital, as between the atoms. Most metals' empty p shells aren't projected on, so their neighbours' counts and shares take in part of that weight.", "The d shell of Sc is wide enough to take in part of the neighbours' states, so its weight in the filled states and at the Fermi level can be too high.", "The remaining notes are on the crystal's structure and ground state.", "r²SCAN can give a metal moments that are too large, or that the real one lacks, and can choose the wrong order."], "values": {"filled_shells": {"Sc 3d": {"electrons_per_atom": 1.9, "centre_eV": -1.82, "lower_mark_eV": -5.2, "upper_mark_eV": -0.4}, "Ga 4s": {"electrons_per_atom": 1.2, "centre_eV": -6.83, "lower_mark_eV": -7.4, "upper_mark_eV": -4.8}, "Ga 4p": {"electrons_per_atom": 2.9, "centre_eV": -2.05, "lower_mark_eV": -3.9, "upper_mark_eV": -1.1}, "As 4s": {"electrons_per_atom": 1.6, "centre_eV": -11.74, "lower_mark_eV": -12.1, "upper_mark_eV": -10.7}, "As 4p": {"electrons_per_atom": 4.1, "centre_eV": -3.79, "lower_mark_eV": -5.0, "upper_mark_eV": -2.4}}, "states_at_the_fermi_level_per_eV_per_atom": 0.52, "mean_states_per_eV_per_atom_in_ranges_from_the_fermi_level": {"−1.5 to 0 eV": 0.56, "−0.3 to 0 eV": 0.33, "0 to 0.3 eV": 0.87, "0 to 1.5 eV": 0.92}, "shares_at_the_fermi_level_percent": {"Sc 3d": 81, "Ga 4p": 2, "As 4p": 2, "Ga 4s": 1, "the rest": 13}, "states_at_the_fermi_level_per_eV_per_atom_of_its_element": {"Sc 3d": 0.64, "Ga 4s": 0.027, "Ga 4p": 0.11, "As 4s": 0.002, "As 4p": 0.048}}, "structure": {"cell": {"a": 7.283, "c": 4.045}, "sites": [["Sc", "3f", 0.4126, 0, 0], ["Sc", "3g", 0.7493, 0, 0.5], ["Ga", "1a", 0, 0, 0], ["As", "2d", "1/3", "2/3", 0.5]], "relaxed_in": "r²SCAN", "starting_structure": "a calculated one from the Alexandria database"}, "ground_state": {"method": "r²SCAN", "program": "our DFT code", "energy_above_hull_meV_per_atom": 21, "magnetic_order": "ferromagnetic"}, "notes_on_the_results": {"notes": ["Within 1.5 eV of the Fermi level the density of states, per eV and atom and averaged over about 0.1 eV, is highest (1.42) at +0.80 eV. It stays above half of that from +0.03 to +1.28 eV. Within 1.5 eV of the Fermi level it is lowest (0.33) at −0.15 eV."]}, "run_times": {"this_property": ["Our DFT code, r²SCAN single point with density of states (9 atoms, 324 k-points, 1,936-point k-mesh for the density of states, spin-polarised): 61 s on 16 vCPUs (AMD EPYC)."]}}